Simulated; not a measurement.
{"formula": "Mg4RhPtIn2", "space_group": "P-6m2", "property": "plasma frequency and Fermi velocity", "method": {"name": "r²SCAN", "program": "The DFT code and BoltzTraP2 26.3.1", "known_error": "In our tests on 28 metals, its plasma frequencies missed the measured ones by 13% in the median and were mostly too high, most of all in the magnets Fe and FeSn, at 1.7 and 2.6 times the measured."}, "notes": ["BoltzTraP2 interpolated the bands from 120 irreducible k-points. The sums over the Fermi surface are at 300 K, without spin–orbit coupling. The plasma frequency is Drude's, unscreened. All electrons are taken to have one mean free path λ, which isn't calculated. Correlations that make electrons heavier are left out."], "structure": {"cell": {"a": 4.625, "c": 8.39}, "sites": [["Mg", "2g", 0, 0, 0.325], ["Mg", "2h", "1/3", "2/3", 0.1708], ["Rh", "1a", 0, 0, 0], ["Pt", "1d", "1/3", "2/3", 0.5], ["In", "1e", "2/3", "1/3", 0], ["In", "1f", "2/3", "1/3", 0.5]], "relaxed_in": "r²SCAN", "starting_structure": "a calculated one from the Open Quantum Materials Database"}, "values": {"plasma_frequency_eV": 5.56, "rms_fermi_velocity_1e5_m_per_s": 7.04, "resistivity_times_mean_free_path_1e-16_ohm_m2": 12.0, "lowest_plasma_frequency_eV": 4.31, "highest_plasma_frequency_eV": 6.09, "resistivity_times_mean_free_path_along_best_axis_1e-16_ohm_m2": 10.3, "resistivity_times_mean_free_path_along_worst_axis_1e-16_ohm_m2": 17.5}, "ground_state": {"method": "r²SCAN", "program": "dft", "energy_above_hull_meV_per_atom": 23, "magnetic_order": "none"}, "notes_on_the_results": {"notes": ["The plasma frequency is 6.09 eV in the ab plane and 4.31 along c, with a root mean square of 5.56. On their own k-mesh, these sums have 0.46 states per eV and atom at the Fermi level.", "The resistivity times λ is 10.3 × 10⁻¹⁶ Ω m² in the ab plane and 17.5 along c, with a harmonic mean of 12.0."]}, "run_times": {"this_property": ["r²SCAN single point with band energies, 2 runs (8 atoms, 405 k-points): 19 s (bands at 56 k-points) and 26 s (bands at 120 k-points) on 4 vCPUs (AMD EPYC).", "r²SCAN single point with band energies (8 atoms, 405 k-points, bands at 320 k-points): 16 s on 16 vCPUs (AMD EPYC).", "BoltzTraP2, band interpolation and Boltzmann transport, 2 runs (8 atoms, 6 bands): 11 s (56 irreducible k-points) and 13 s (120 irreducible k-points) on 4 vCPUs (AMD EPYC).", "Together these used 8.9 vCPU-minutes."]}}